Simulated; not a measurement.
{"formula": "MgZnO2", "space_group": "Pmc2_1", "property": "point defect", "of": {"defect": "F on O's site", "site": ["O", "2a", 0, 0.1638, 0.6163]}, "method": {"name": "HSE06 supercell at one k-point, with the atoms relaxed from where r²SCAN left them after a search in PBEsol, and corrected for its size, with r²SCAN's changes of energy in a larger supercell of 160 atoms", "program": "VASP 6.6.1, with our DFT code for the band gap and the permittivities, and pydefect 0.10.1 for the correction", "known_error": "Twenty donors' levels were 0.13 eV from measured ones on average, but the eight deeper than 0.1 eV were 0.3 off and the worst 1.2; those tests had no larger supercell and no relaxation in the hybrid."}, "notes": ["A DX centre isn't ruled out, since the search has missed that deep state of charge −1 in other such donors. Only the nearest neighbours are listed, so longer bonds may be left out. An element's sites are numbered in the order in which the structure lists them.", "The remaining notes are on the crystal's structure and ground state.", "The gap in r²SCAN is typically 20 to 30% too narrow, by our tests."], "caution": "Some of these results are doubtful; see the notes after them.", "values": {"host_band_gap_eV": 3.86, "stable_charges": [1, 0], "transition_levels": [{"charges": "+1/0", "above_valence_band_eV": 3.77, "below_conduction_band_eV": 0.08, "kind": "shallow donor"}]}, "structure": {"cell": {"a": 3.265, "b": 5.614, "c": 5.153}, "sites": [["Mg", "2a", 0, 0.1706, 0], ["Zn", "2b", 0.5, 0.3329, 0.5002], ["O", "2a", 0, 0.1638, 0.6163], ["O", "2b", 0.5, 0.3324, 0.1146]], "relaxed_in": "r²SCAN", "starting_structure": "an ordered model of a disordered alloy, made by putting other elements into a structure from the Materials Project or the Crystallography Open Database and relaxing it with the learned potential PET-OMat"}, "ground_state": {"method": "r²SCAN", "program": "our DFT code", "energy_above_hull_meV_per_atom": 51, "magnetic_order": "none"}, "notes_on_the_results": {"notes": ["Charges from +1 to −1 were calculated, in a supercell of 64 atoms whose images lie 10.0 Å apart. There, at one mean-value k-point, away from Γ, VASP relaxed 20 defect structures with PBEsol, and then, with r²SCAN, the best at each charge that the defect held. A relaxation stops, often at its first step in the second functional, once it is predicted to gain under 4 meV more in the first or 8 meV in the second, and that gain is counted. One that runs out of steps may have up to 50 meV left. The size correction (after Kumagai and Oba) uses a static permittivity of 6.5 to 7.7 by axis. Each of two sites of O had its own search through the charges. The numbers here are for the site O1, on which the defect costs least in r²SCAN, to within 0.05 eV, at a charge of +1.", "VASP then relaxed the perfect cell and two of the defect's structures in HSE06, on the same lattice. The perfect cell's atoms moved by up to 0.01 Å, which gained 0.00 eV, and the defect's structures were given the same moves beforehand. The valence-band top is the perfect cell's highest level, moved by r²SCAN's step from its k-point to the true top, and the gap of 3.9 eV is HSE06's by our DFT code.", "With r²SCAN, VASP also relaxed the states that are stable or nearly so in a larger supercell, of 160 atoms whose images lie 13.1 Å apart, and corrected them likewise. That changed their energies by +0.02 eV at +1. HSE06 wasn't run in that cell, and its energies at those charges are given the same changes.", "As the Fermi level rises through the gap, the defect's charge goes from +1 to 0. (+1/0) is shallow: no deeper state of its electron was found, and a hydrogen-like model with a calculated band mass of 0.3 free-electron masses binds it by roughly 0.084 eV. No negative state was found to be stable in the gap.", "Counting from the valence-band top, the study from r²SCAN's energies, in the same gap, has (+1/0) shallow, about 0.084 eV from the conduction-band bottom by a hydrogen-like model.", "At a charge of +1, it has 2 Mg at 2.01 Å and 2 Zn at 2.31 Å, where O had 2 Mg at 1.97 Å and 2 Zn at 1.98 Å.", "In HSE06 some of the charge is in a band at a charge of 0, so that state is left out.", "The defect's own relaxation in HSE06 gained 0.00 eV at +1.", "The levels on the other site are only for information, and are from r²SCAN's energies in the first supercell, counted from HSE06's valence-band top. On O2 it costs 0.05 eV more in mid-gap, and has (+1/0) shallow, about 0.084 eV from the conduction-band bottom by a hydrogen-like model.", "These further numbers aren't settled. A state at a charge of 0 isn't counted, since some of the charge is in a band. If it is counted, then by HSE06's own states, at +1 and 0, (+1/0) lies 0.29 eV inside the conduction band. The energy of so spread an electron depends on the cell. At its one k-point, the perfect crystal's lowest empty level lies 0.86 eV above the conduction-band bottom, and the electron gains up to 0.17 eV by exchange with itself.", "A shallow level's depth isn't the hybrid's own, since the model takes its mass and permittivity from the study in r²SCAN. HSE06 often makes so wide a gap too narrow, by a few tenths of an eV or, in the widest, by over 2 eV, so levels may lie further from one edge or both than is given, and one just inside the true gap may be missed.", "Another form of this crystal is 1 meV per atom lower, so this one may be unstable to a distortion that this supercell can't hold."]}, "run_times": {"this_property": ["Our DFT code, r²SCAN single point (8 atoms, 90 k-points): 12 s on 4 vCPUs (Intel Xeon).", "Our DFT code, HSE06 single point with band energies (8 atoms, 108 k-points, bands at 4 k-points): 38 s on 16 vCPUs (AMD EPYC).", "Our DFT code, r²SCAN single point with band energies (8 atoms, 250 k-points, bands at 4 k-points): 14 s on 4 vCPUs (Intel Xeon).", "Our DFT code, r²SCAN DFPT Γ-point phonons, permittivity and Born charges with their ground state (8 atoms, 160 k-points, further k-points of its own for the field's response): 16 s on 16 vCPUs (AMD EPYC).", "pydefect, finite-size charge corrections, 20 runs: 2 to 3 s each on 4 vCPUs (AMD EPYC), summing to 49 s.", "Its runs, timed or not, include those on the perfect crystal, and the semilocal search for the defect's structures."]}}